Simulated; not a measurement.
{"formula": "La3AuSnS7", "space_group": "P6_3", "property": "spin–orbit splittings at the band edges", "method": {"name": "r²SCAN with spin–orbit coupling", "program": "dft", "known_error": "In our tests on 11 semiconductors with no atom heavier than tellurium, r²SCAN's split-off energies were typically 5% under the measured ones (in Carrier and Wei, arXiv:cond-mat/0403409), while its gaps are usually too narrow, and its spin splittings have had only one test against measurement (Sakano et al., arXiv:1205.3005)."}, "notes": ["The bands, and so the gap, were made self-consistent with spin–orbit coupling, with no atom moved.", "Coordinates of k are in the reciprocal axes of the conventional cell.", "The remaining notes are on the crystal's structure and ground state.", "The gap in r²SCAN is typically 20 to 30% too narrow, by our tests."], "structure": {"cell": {"a": 10.453, "c": 6.091}, "sites": [["La", "6c", 0.1312, 0.3579, 0], ["Au", "2a", 0, 0, 0.0366], ["Sn", "2b", "1/3", "2/3", 0.4216], ["S", "2b", "1/3", "2/3", 0.8089], ["S", "6c", 0.0947, 0.5776, 0.2548], ["S", "6c", 0.0996, 0.2656, 0.523]], "relaxed_in": "r²SCAN", "starting_structure": "a guess, made by putting other elements into another crystal's structure, and relaxing or resizing it with learned potentials"}, "values": {"r²SCAN_gap_without_the_coupling_eV": 2.26, "r²SCAN_gap_with_the_coupling_eV": 2.19, "valence_top_at": "near k = (0, 0, 0.33)", "conduction_bottom_at": "near k = (0, 0, 0.33)", "valence_spin_splitting_meV": 99, "valence_spin_splitting_coefficient_α_eV_Å": 0.48, "conduction_spin_splitting_meV": 8}, "ground_state": {"method": "r²SCAN", "program": "dft", "energy_above_hull_meV_per_atom": 0, "magnetic_order": "none"}, "notes_on_the_results": {"notes": ["Without the coupling, neither edge is a threefold level that lies clear of the other bands, so no split-off energy is given.", "Spins at the valence edge: the band's two branches lie 99 meV apart. The edge lies 0.172 Å⁻¹ from A, where time reversal makes them meet, and 37 meV higher than the band there. Near A they part by 2αk, with a linear coefficient α of 0.48 eV Å along [0 0 1] and next to nothing across it. The spins keep mostly to one axis, along [0 0 1]. Their component along it makes up 100% of their squared length, with each direction of k weighted by its splitting squared. Rashba's pattern makes up 0% of the spins' squared length, with the same weights.", "Spins at the conduction edge: the band's two branches lie 8.3 meV apart. The edge lies 0.172 Å⁻¹ from A, where time reversal makes them meet, and 179 meV lower than the band there. That is more than the splitting, so the edge has been moved by something else, and no linear coefficient describes it."]}, "run_times": {"this_property": ["r²SCAN+SOC single point with band energies (24 atoms, 36 k-points, with a search for the band edges over many further k-points): 2.8 min on 16 vCPUs (AMD EPYC)."]}}